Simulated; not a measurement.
{"formula": "HoIr", "space_group": "Pm-3m", "property": "relaxed structure and ground state", "method": {"name": "r²SCAN0", "program": "our DFT code", "in_general": "The crystal is relaxed with density functional theory in our DFT code, a plane-wave PAW code, using r²SCAN0, a hybrid of r²SCAN with a quarter of exact exchange, with spin. DFT starts from a learned potential's guess (PET-MAD or PET-OMat) where that lies near the starting structure, and from the starting structure too where the guess goes far. A few collinear magnetic orders are tried wherever a moment survives, and the relaxation keeps the starting symmetry unless such an order lowers it. All this is at 0 K, for perfectly ordered crystals, without zero-point energy, spin–orbit coupling, a Hubbard U or long-range dispersion forces. Here r²SCAN relaxes each crystal first and searches its magnetic orders. r²SCAN0 then relaxes it again on a coarser k-mesh, and its energy is corrected to the usual mesh by the change that r²SCAN shows between the two. In HSE06, where we tested it, that leaves an error of about 2 meV per atom in an insulator, and up to 20 in a metal. Where both functionals give a crystal no moments and a gap of over 0.15 eV, and r²SCAN shows that the coarser mesh displaces its structure, that is corrected in the same way.", "caveats": ["In a magnetic alloy or element, r²SCAN0 has several states of the d orbitals, and one of lower symmetry may lie below this one. In our tests in HSE06 one did in four of eight such metals, by 0.04 to 0.21 eV per atom. Opposed spins can themselves lower the symmetry and reach such a state, so the difference between the two orders may be off by as much.", "Holding 4f in the core can leave false steps in formation energy against La and Lu, which keep it in the valence. We haven't measured them in r²SCAN0. A frozen 4f shell overstates the lanthanides' contraction. In our r²SCAN tests against measured cells, insulators' volumes were typically 2% too large with Pr or Nd and 1 to 2% too small with Dy to Tm, against 0.5% too large with Y, La or Lu.", "Our PAW files hold the 4f electrons of Ho in the core, as those of a trivalent ion, so its 4f moments and levels are left out unless a method treats that shell by name."]}, "notes": ["Ho is calculated as trivalent, with its 4f electrons held in the core, so their moment and levels are left out. Its PAW file is pslibrary's, regenerated by Quantum ESPRESSO 7.5's atomic code with an added f projector that was set by agreement with VASP.", "Holding 4f in the core can leave false steps in formation energy against La and Lu, which keep it in the valence. We haven't measured them in r²SCAN0. A frozen 4f shell overstates the lanthanides' contraction. In our r²SCAN tests against measured cells, insulators' volumes were typically 2% too large with Pr or Nd and 1 to 2% too small with Dy to Tm, against 0.5% too large with Y, La or Lu.", "In a magnetic alloy or element, r²SCAN0 has several states of the d orbitals, and one of lower symmetry may lie below this one. In our tests in HSE06 one did in four of eight such metals, by 0.04 to 0.21 eV per atom. Opposed spins can themselves lower the symmetry and reach such a state, so the difference between the two orders may be off by as much.", "r²SCAN0 began from r²SCAN's result, and ran on a coarser k-mesh. Its energy is corrected to the usual mesh by the change that r²SCAN shows between the two, which in a metal leaves it uncertain by 5 to 20 meV per atom."], "structure": {"cell": {"a": 3.378}, "sites": [["Ho", "1a", 0, 0, 0], ["Ir", "1b", 0.5, 0.5, 0.5]], "relaxed_in": "r²SCAN0", "starting_structure": "a measured one from the Crystallography Open Database", "before_relaxation": {"space_group": "Pm-3m", "cell": {"a": 3.383}, "sites": [["Ho", "1a", 0, 0, 0], ["Ir", "1b", 0.5, 0.5, 0.5]]}}, "values": {"volume_Å3_per_atom": 19.28, "density_g_per_cm3": 15.38, "formation_energy_eV_per_atom": -1.101, "band_gap_eV": 0.0, "magnetic_order_without_4f_moments": "antiferromagnetic", "net_spin_moment_without_4f_moments_μB_per_formula_unit": 0.0, "largest_atomic_spin_moment_without_4f_moments_μB": 0.47}, "measured": ["Measured at an unlisted temperature: a = 3.383 Å (Acta Crystallographica 18, 837, 1965; COD 2310186). The relaxed volume is 0.4% smaller."], "notes_on_the_results": {"notes": ["Relaxed HoIr: space group Pm-3m, 2 atoms in the primitive cell, 19.28 Å³ per atom, 15.38 g/cm³", "Neighbours: Ho has 8 Ir at 2.93 Å and 6 Ho at 3.38 Å. Ir has 8 Ho at 2.93 Å and 6 Ir at 3.38 Å.", "Formation energy: −1.101 eV per atom, from hcp Ho (space group P6_3/mmc, with weak ferromagnetic 5d moments in r²SCAN0) and fcc Ir (space group Fm-3m).", "Magnetism: antiferromagnetic, with no net moment. Spins are opposed in 1/3 of the Ir–Ir pairs at 3.38 Å and in 2/3 at 4.78 Å. The spins form alternating (100) layers, 3.4 Å apart. The moments within atomic spheres, whose radii are about 0.4 of each atom's shortest bond and so grow with it, are Ir ±0.47 μB. Ho's 4f moment is left out, since its 4f electrons are held in the core. r²SCAN searched the magnetic orders from five collinear starts, and its best with opposed spins was then relaxed in r²SCAN0, as were parallel spins. In r²SCAN0 it lies 25 meV per Ir below them, give or take 40 on these k-meshes, which is too little to rank them. In r²SCAN itself, the best order with opposed spins lies 2.9 meV per Ir below parallel spins.", "This order strains the crystal by up to 1.8%, which is averaged out in the structure above.", "r²SCAN had relaxed the crystal to 19.42 Å³ per atom.", "Band gap (r²SCAN0): none, so it is a metal."]}, "run_times": {"this_calculation": ["Our DFT code, r²SCAN single point, 17 runs: from 3 s (2 atoms, 256 k-points, spin-polarised) to 16 s (4 atoms, 2,700 k-points, spin-polarised) on 4 vCPUs (AMD EPYC), summing to 1.9 min.", "Our DFT code, r²SCAN relaxation, 4 runs (spin-polarised): from 7 s (2 atoms, 2,916 k-points, 4 steps) to 14 s (4 atoms, 486 k-points, 9 steps) on 4 vCPUs (AMD EPYC), summing to 41 s.", "Our DFT code, r²SCAN relaxation (4 atoms, 2,744 k-points, spin-polarised, 5 steps): 16 s on 16 vCPUs (AMD EPYC).", "Our DFT code, r²SCAN0 single point, 2 runs (spin-polarised): 1.7 min (2 atoms, 1,024 k-points) and 9.4 min (4 atoms, 512 k-points) on 16 vCPUs.", "Our DFT code, r²SCAN0 relaxation, 2 runs (spin-polarised, 4 steps): 8.1 min (2 atoms, 1,024 k-points) and 9.4 min (4 atoms, 512 k-points) on 16 vCPUs.", "Together these used 7.9 vCPU-hours."]}}